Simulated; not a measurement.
{"property": "hyperfine couplings of a paramagnetic defect, as ESR and ENDOR would see them", "host": "monoclinic HfO₂", "formula": "HfO2", "defect": "In on a site of Hf next to Ta on a site of Hf", "symbol": "In_Hf–Ta_Hf", "charge": 1, "spin_S": "1/2", "method": "Every coupling is calculated by DFT, and not measured, in the plane-wave PAW program VASP 6.6.1 (a patched build), with the tensors as in Szász, Hornos, Marsman and Gali (Phys. Rev. B 88, 075202). Each is under its method's name: the screened hybrid HSE06; DD-PBE0, an unscreened hybrid with a share of 1/ε∞ = 0.22 of exact exchange (with ε∞ from r²SCAN in our DFT code); the meta-GGA r²SCAN; or the GGA PBEsol. With less exact exchange a trapped carrier tends to spread further. The cell has 144 sites, on r²SCAN's lattice from our DFT code, with the Γ point alone, a cutoff of 400 eV and the PAW files Hf_sv, In_d, O and Ta_sv_GW. The starting structure and the spin came from an earlier search over sites, shapes and spins, in r²SCAN and HSE06 in our DFT code. HSE06 relaxed it at that spin, aiming at forces under 0.05 eV/Å. Each method was then made self-consistent at that one structure and spin, from HSE06's orbitals. The contact term includes VASP's perturbative term for the core's polarisation at O, which VASP finds with a GGA's potential in every method. It leaves out the frozen core's polarisation at Hf, In and Ta. No quadrupole coupling is given for Ta and Hf, as the field gradient there depends too much on the PAW file or on spin–orbit coupling. The calculation is scalar-relativistic, with no spin–orbit coupling, and so has no g shift and no orbital term. It has no vibrations either. Nuclear spins, moments and abundances are from EasySpin's table, after Stone (IAEA INDC(NDS)-0658 and 0650).", "lab_check": "For nuclei other than transition-metal guests' own, the method passed its check against 73 measured couplings of 45 centres: HSE06's median error in a coupling's size was 7%, with 65 within 30%. DD-PBE0's was 7%, r²SCAN's 10% and PBEsol's 19%. HSE06's median error in 16 measured quadrupole couplings' sizes was 8%, and 58 of 71 centres had the point group of their source's model. Signs weren't checked, and many of the measured values were read from abstracts or from others' tables. Another 8 measured centres have no finished calculation.", "known_error": "In tests in HSE06 on a few centres, the largest coupling of the atom with the most spin changed by up to 7% in a cell twice as large (5 centres, in SiC, AlN, Si₃N₄ and HfO₂), by up to 3% with a higher cutoff and finer grids (9 centres), and by under 1% when relaxed further (10). In the first two of those tests, weaker couplings changed by up to 11% and 6%. All of those were at the Γ point. For five more centres in smaller cells of InGaZnO₄, In₂O₃ and ZnO, three of them at a mean-value point, the higher cutoff and finer grids changed none by over 4%. In narrower gaps the spin reaches further, and the errors are larger: for Se⁺ in Si, in PBEsol, 512 sites on a mesh changed the nearest Si's coupling by about 20%, and a weaker one by over a factor of two. Each PAW file was tested on a few small radicals or free ions, against all-electron X2C in PySCF in the same functional, with the coupling's operator by our own code. Each isotope below has VASP's error in a for the worst test with s-like spin, and for the worst with pure p or d spin, whose a comes from polarisation alone, where there was such a test. Those errors are percentages of the all-electron HSE06 value, and a positive one lies on the side away from zero. With p or d spin, much of r²SCAN's and PBEsol's difference from HSE06 in a is this error in the core's treatment, so b and the atoms' spins compare the functionals more fairly. The field gradients weren't tested in that way. Quadrupole couplings of B, Zn, Ga, Ge and In may be somewhat off. Searching 61 defects again, with three times the random moves, found a lower state at 7 of their 183 stable charges (4%).", "definitions": "Couplings are for H = S·A·I, with the state's whole spin S, and include the sign of the isotope's magnetic moment. The isotropic part a is the contact term. The axial part b is half of the dipolar principal value of largest size, so an axial tensor has a + 2b along its axis and a − b across it. At g = 2, 28.0 MHz splits a line by 1 mT. Vzz is the electric field gradient's principal value of largest size, and η is |Vxx − Vyy|/|Vzz|. In the methods other than HSE06, b and Vzz are from the principal values whose axes lie nearest to HSE06's. An atom's spin is the net spin, in electrons, of all the space that is nearer to it than to any other atom, so a vacancy's is shared among its neighbours. The parts by angular momentum are those within its PAW sphere, which misses much of a diffuse orbital and can take in some of a neighbour's. Places are in Å from the defect's middle. They and the axes are in the Cartesian frame of the primitive cell below. A small v is a vacancy.", "notes": ["No a is given in r²SCAN for Ta. In the other methods it may be well off too, through the PAW file. "], "structure_in_HSE06": {"in_words": "One In lies on a 7-fold site of Hf, with 7 O at 2.11 to 2.37 Å. One Ta lies on a 7-fold site of Hf, with 7 O at 1.93 to 2.25 Å. Those two atoms are 3.31 Å apart.", "atoms_as_element_x_y_z_spin": ["In -1.25 0.16 -1.07 0.00", "Ta 1.25 -0.16 1.07 0.00", "O -0.32 0.94 0.86 0.01", "O 0.11 -1.58 1.75 0.00", "O 0.62 -0.75 -0.77 0.01", "O 1.89 1.26 2.42 0.00", "O 2.80 -1.22 0.15 0.00", "O -1.90 -1.23 -2.56 0.00", "O -2.75 1.41 -0.09 0.00", "O 2.36 -1.17 2.67 0.00", "O -2.34 -1.33 0.13 0.00", "O 0.03 1.78 -1.84 0.84", "O 2.34 1.40 -0.12 0.00", "O -2.33 1.38 -2.80 0.00"]}, "spin_on_all_atoms_by_element": {"HSE06": {"Hf": -0.03, "In": 0.0, "O": 1.03, "Ta": 0.0}, "DD-PBE0": {"Hf": -0.03, "In": 0.0, "O": 1.03, "Ta": 0.0}, "r²SCAN": {"Hf": -0.04, "In": 0.0, "O": 1.05, "Ta": 0.0}, "PBEsol": {"Hf": -0.04, "In": 0.0, "O": 1.05, "Ta": 0.0}}, "isotopes": {"¹¹⁵In": {"I": "9/2", "γ/2π_MHz/T": 9.386, "Q_barn": 0.77, "natural_abundance_percent": 95.71, "tests_on_radicals": {"with s-like spin": {"all_electron_a_in_HSE06_MHz": 3007, "VASP's_error_percent": {"HSE06": -3, "r²SCAN": 0, "PBEsol": 1}}, "with pure p spin": {"all_electron_a_in_HSE06_MHz": -489, "VASP's_error_percent": {"HSE06": -3, "r²SCAN": 2, "PBEsol": -2}}, "VASP's_error_in_b_in_HSE06_percent": 0}}, "¹⁸¹Ta": {"I": "7/2", "γ/2π_MHz/T": 5.163, "Q_barn": 3.17, "natural_abundance_percent": 99.988, "tests_on_radicals": {"with pure d spin": {"all_electron_a_in_HSE06_MHz": -978, "VASP's_error_percent": {"HSE06": 28, "r²SCAN": 41, "PBEsol": 19}}}}, "¹⁷O": {"I": "5/2", "γ/2π_MHz/T": -5.774, "Q_barn": -0.0256, "natural_abundance_percent": 0.038, "tests_on_radicals": {"with s-like spin": {"all_electron_a_in_HSE06_MHz": -275, "VASP's_error_percent": {"HSE06": 3, "r²SCAN": 15, "PBEsol": 6}}, "with pure p spin": {"all_electron_a_in_HSE06_MHz": -58.8, "VASP's_error_percent": {"HSE06": 5, "r²SCAN": 69, "PBEsol": 19}}, "VASP's_error_in_b_in_HSE06_percent": 2}}, "¹⁷⁷Hf": {"I": "7/2", "γ/2π_MHz/T": 1.728, "Q_barn": 3.37, "natural_abundance_percent": 18.6, "tests_on_radicals": {"with pure d spin": "none", "with s-like spin": {"all_electron_a_in_HSE06_MHz": 511, "VASP's_error_percent": {"HSE06": 10, "r²SCAN": 10, "PBEsol": 12}}, "VASP's_error_in_b_in_HSE06_percent": -7}}}, "about_the_shells": "No symmetry was imposed on the runs. The approximate point group has those of the crystal's operations that keep the nearby atoms within 0.07 Å (0.2 Å in a flexible network, if its bonds match), and the main spins and their couplings within 15%, in HSE06 or on a mesh if one was run. Spins and tensors are averaged over it, since the supercell and its k-point often have less symmetry than the defect. Where they split like nuclei by more than that, the group found is too low. A shell is the nuclei of one element that lie about as far from the defect's middle and whose principal values match within about 5% of the largest, by symmetry or by chance. Its values are their mean, and its place, neighbours and axis are those of one of them. Only the defect's own atoms, those with the most spin and the most strongly coupled are given, and none that lies nearly as close to the defect's image in the next cell. The values are for one frozen structure, whose spin can be gathered on fewer atoms than ESR finds. A real centre that hops or tunnels between like distortions shows their average, and one on another of the host's sites may differ.", "approximate_point_group": "C1", "shells": [{"nucleus": "¹¹⁵In", "count": 1, "role": "the defect's own", "place_Å": "-1.25 0.16 -1.07", "from_the_nearest_atom_with_the_most_spin_Å": 2.2, "neighbours": "7 O at 2.11 to 2.37 Å", "spin_on_each_atom": {"HSE06": -0.004, "DD-PBE0": -0.004, "r²SCAN": -0.004, "PBEsol": -0.003}, "spin_in_its_sphere_in_HSE06": {"s": -0.003, "p": -0.005}, "isotropic_a_MHz": {"HSE06": -67.5, "DD-PBE0": -66.9, "r²SCAN": -70.8, "PBEsol": -68.7}, "axial_b_MHz": {"HSE06": -1.71, "DD-PBE0": -1.63, "r²SCAN": -1.67, "PBEsol": -1.11}, "principal_values_in_HSE06_MHz": [-70.9, -66.5, -65.1], "axis_of_b_in_HSE06": "0.62 0.73 -0.28", "quadrupole_coupling_eQVzz/h_MHz": {"HSE06": 109, "DD-PBE0": 108, "r²SCAN": 98.1, "PBEsol": 92.4}, "η_in_HSE06": 0.39}, {"nucleus": "¹⁸¹Ta", "count": 1, "role": "the defect's own", "place_Å": "1.25 -0.16 1.07", "from_the_nearest_atom_with_the_most_spin_Å": 3.71, "neighbours": "7 O at 1.93 to 2.25 Å", "spin_on_each_atom": {"HSE06": -0.001, "DD-PBE0": -0.001, "r²SCAN": -0.003, "PBEsol": -0.003}, "spin_in_its_sphere_in_HSE06": {"s": -0.001, "d": -0.001}, "isotropic_a_MHz": {"HSE06": -2.25, "DD-PBE0": -2.12, "PBEsol": -6.42}, "axial_b_MHz": {"HSE06": 0.28, "DD-PBE0": 0.31, "r²SCAN": 0.37, "PBEsol": 0.39}, "principal_values_in_HSE06_MHz": [-2.69, -2.39, -1.69], "axis_of_b_in_HSE06": "0.03 0.53 0.85"}, {"nucleus": "¹⁷O", "count": 1, "role": "the one with the most spin in HSE06", "place_Å": "0.03 1.78 -1.84", "neighbours": "2 Hf at 2.14 to 2.23 Å and 1 In at 2.20 Å", "spin_on_each_atom": {"HSE06": 0.839, "DD-PBE0": 0.82, "r²SCAN": 0.695, "PBEsol": 0.492}, "spin_in_its_sphere_in_HSE06": {"s": 0.012, "p": 0.668}, "isotropic_a_MHz": {"HSE06": -46.9, "DD-PBE0": -44.1, "r²SCAN": -82.7, "PBEsol": -18.6}, "core's_part_of_a_in_HSE06_MHz": 105, "axial_b_MHz": {"HSE06": -124, "DD-PBE0": -122, "r²SCAN": -104, "PBEsol": -71.5}, "principal_values_in_HSE06_MHz": [-295, 77.6, 76.3], "axis_of_b_in_HSE06": "-0.50 0.68 0.54", "quadrupole_coupling_eQVzz/h_MHz": {"HSE06": -14.1, "DD-PBE0": -13.8, "r²SCAN": -11.3, "PBEsol": -6.75}, "η_in_HSE06": 0.17}, {"nucleus": "¹⁷O", "count": 1, "place_Å": "0.40 0.95 -4.38", "from_the_nearest_atom_with_the_most_spin_Å": 2.7, "neighbours": "3 Hf at 2.04 to 2.19 Å", "spin_on_each_atom": {"HSE06": 0.061, "DD-PBE0": 0.066, "r²SCAN": 0.084, "PBEsol": 0.088}, "spin_in_its_sphere_in_HSE06": {"s": 0.002, "p": 0.056}, "isotropic_a_MHz": {"HSE06": -11.5, "DD-PBE0": -11.0, "r²SCAN": -15.1, "PBEsol": -6.92}, "core's_part_of_a_in_HSE06_MHz": 9.01, "axial_b_MHz": {"HSE06": -10.7, "DD-PBE0": -11.4, "r²SCAN": -14.1, "PBEsol": -13.8}, "principal_values_in_HSE06_MHz": [-32.9, -0.95, -0.47], "axis_of_b_in_HSE06": "-0.19 -0.08 0.98", "quadrupole_coupling_eQVzz/h_MHz": {"HSE06": -1.59, "DD-PBE0": -1.65, "r²SCAN": -1.77, "PBEsol": -1.55}, "η_in_HSE06": 0.93}, {"nucleus": "¹⁷O", "count": 1, "place_Å": "0.49 4.29 -0.82", "from_the_nearest_atom_with_the_most_spin_Å": 2.74, "neighbours": "3 Hf at 2.03 to 2.16 Å", "spin_on_each_atom": {"HSE06": 0.06, "DD-PBE0": 0.065, "r²SCAN": 0.084, "PBEsol": 0.089}, "spin_in_its_sphere_in_HSE06": {"s": 0.002, "p": 0.054}, "isotropic_a_MHz": {"HSE06": -9.62, "DD-PBE0": -9.23, "r²SCAN": -13.5, "PBEsol": -5.32}, "core's_part_of_a_in_HSE06_MHz": 8.83, "axial_b_MHz": {"HSE06": -10.5, "DD-PBE0": -11.3, "r²SCAN": -14.0, "PBEsol": -13.8}, "principal_values_in_HSE06_MHz": [-30.6, 1.09, 0.66], "axis_of_b_in_HSE06": "0.42 0.91 0.01", "quadrupole_coupling_eQVzz/h_MHz": {"HSE06": -1.35, "DD-PBE0": -1.4, "r²SCAN": -1.59, "PBEsol": -1.44}, "η_in_HSE06": 0.52}, {"nucleus": "¹⁷⁷Hf", "count": 1, "place_Å": "1.81 2.93 -1.55", "from_the_nearest_atom_with_the_most_spin_Å": 2.14, "neighbours": "7 O at 2.03 to 2.20 Å", "spin_on_each_atom": {"HSE06": -0.014, "DD-PBE0": -0.014, "r²SCAN": -0.015, "PBEsol": -0.011}, "spin_in_its_sphere_in_HSE06": {"s": -0.001, "p": -0.001, "d": -0.014}, "isotropic_a_MHz": {"HSE06": -18.8, "DD-PBE0": -18.4, "r²SCAN": -17.9, "PBEsol": -13.0}, "axial_b_MHz": {"HSE06": -0.78, "DD-PBE0": -0.74, "r²SCAN": -0.65, "PBEsol": -0.38}, "principal_values_in_HSE06_MHz": [-20.3, -18.6, -17.4], "axis_of_b_in_HSE06": "0.82 0.57 -0.08"}, {"nucleus": "¹⁷⁷Hf", "count": 1, "place_Å": "-0.81 2.49 -3.78", "from_the_nearest_atom_with_the_most_spin_Å": 2.23, "neighbours": "7 O at 2.04 to 2.23 Å", "spin_on_each_atom": {"HSE06": -0.012, "DD-PBE0": -0.012, "r²SCAN": -0.012, "PBEsol": -0.009}, "spin_in_its_sphere_in_HSE06": {"p": -0.001, "d": -0.012}, "isotropic_a_MHz": {"HSE06": -14.7, "DD-PBE0": -14.4, "r²SCAN": -14.3, "PBEsol": -11.2}, "axial_b_MHz": {"HSE06": -0.71, "DD-PBE0": -0.69, "r²SCAN": -0.63, "PBEsol": -0.38}, "principal_values_in_HSE06_MHz": [-16.1, -14.4, -13.5], "axis_of_b_in_HSE06": "0.35 -0.50 0.79"}, {"nucleus": "¹⁷O", "count": 1, "place_Å": "0.62 -0.75 -0.77", "from_the_nearest_atom_with_the_most_spin_Å": 2.81, "neighbours": "1 Ta at 2.03 Å, 1 Hf at 2.04 Å and 1 In at 2.11 Å", "spin_on_each_atom": {"HSE06": 0.015, "DD-PBE0": 0.016, "r²SCAN": 0.026, "PBEsol": 0.033}, "spin_in_its_sphere_in_HSE06": {"p": 0.014}, "isotropic_a_MHz": {"HSE06": -2.95, "DD-PBE0": -2.96, "r²SCAN": -4.63, "PBEsol": -2.69}, "core's_part_of_a_in_HSE06_MHz": 2.23, "axial_b_MHz": {"HSE06": -3.04, "DD-PBE0": -3.29, "r²SCAN": -4.77, "PBEsol": -5.41}, "principal_values_in_HSE06_MHz": [-9.03, 0.2, -0.01], "axis_of_b_in_HSE06": "-0.10 0.83 -0.55", "quadrupole_coupling_eQVzz/h_MHz": {"HSE06": 1.71, "DD-PBE0": 1.65, "r²SCAN": 1.29, "PBEsol": 1.08}, "η_in_HSE06": 0.86}], "agreement_between_methods": {"about": "Each is against HSE06. The overlap is 1 − Σ|s − s′|/Σ(|s| + |s′|) over all atoms, and is 1 where their spins are the same. The counts and the mean are over the shells above that have a principal value of 5 MHz or more in HSE06, and the mean is of the changes' sizes, in the principal value whose axis lies nearest to that of HSE06's largest. DD-PBE0 has nearly HSE06's share of exact exchange in this host, so their agreement is little test.", "DD-PBE0": {"overlap_of_the_atoms'_spins": 0.98, "shells_with_the_same_sign_of_a": "7 of 7", "same_strongest_shell": true, "mean_change_in_the_largest_principal_value_percent": 3}, "r²SCAN": {"overlap_of_the_atoms'_spins": 0.86, "shells_with_the_same_sign_of_a": "7 of 7", "same_strongest_shell": true, "mean_change_in_the_largest_principal_value_percent": 20}, "PBEsol": {"overlap_of_the_atoms'_spins": 0.66, "shells_with_the_same_sign_of_a": "7 of 7", "same_strongest_shell": true, "mean_change_in_the_largest_principal_value_percent": 24}}, "host_crystal": {"space_group": "P2_1/c", "primitive_cell_Å": ["5.1136 0.0000 -0.0068", "0.0000 5.1816 0.0000", "-0.8647 0.0000 5.2237"], "supercell_matrix": [[-1, 2, -1], [1, 2, 1], [2, -1, -1]], "nearest_image_Å": 12.4}, "run_times": ["a rough start in PBEsol or PBEsol+U, an HSE06 relaxation, and the couplings in HSE06 and then in the three other methods, in VASP (144 atoms): 6,503 s on 16 vCPUs (AMD EPYC)."]}